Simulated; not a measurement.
{"property": "adsorption energy", "adsorbate": "EtSH", "adsorbate_name": "ethanethiol", "adsorbate_formula": "C2H6S", "surface": "α-quartz SiO₂(0001) with 9.7 geminal silanols per nm²", "series": ["Adsorption of H2S and the thiols, RSH, on α-quartz SiO₂(0001) with 9.7 geminal silanols per nm², changing the group R", "Adsorption of ethyl compounds, EtX, on α-quartz SiO₂(0001) with 9.7 geminal silanols per nm², changing the head group X", "Adsorption of EtSH on hydroxylated SiO₂, changing its form and face", "Adsorption of EtSH on α-quartz SiO₂(0001), changing how the surface is ended"], "definition": "The energy of the slab with one adsorbate, less those of the relaxed clean slab and the free adsorbate, so that a negative one means binding. It has no zero-point, thermal or spin–orbit term.", "method": "Plane-wave PAW DFT, with a dipole correction and Gaussian smearing of 0.01 eV, extrapolated to none. r²SCAN+rVV10 relaxed the slabs at a cutoff of 570 eV with the Γ point. rev-vdW-DF2, RPBE-D3, HSE06-D3 and ωB97M-V are self-consistent single points on those structures, at 510 eV (570 for ωB97M-V). D3 is the dftd3 library's, with zero damping for RPBE and Becke–Johnson damping for HSE06. The free adsorbate is in a box, at Γ, relaxed from a conformer that the learned potential OrbMol chose. The DFT code's cutoffs are the middle of a smooth edge, and its single points have its search for lower electronic states. The slab's runs have no spin, and that with the adsorbate was tested for a magnetic state.", "slab": "The slab was cut from the bulk crystal, with five planes of Si. Its lowest layers are held at the bulk's places, and their cut bonds are capped with OH. Its top was annealed with the learned potential PET-MAD-S 1.6, and r²SCAN+rVV10 then chose among several forms. Its cell has 35 Si, 84 O and 28 H, and one adsorbate on one side, which is 0.70 per nm².", "search": "The learned potential PET-MAD with D3 proposed poses from 80 starts and 48 further moves. DFT took a few steps in 10 trials, and went on to relax 4. The search was for the whole molecule, and didn't look for its reactions, whose products may lie much lower. Starts were put in contact, so a barrier may lie between the gas and a structure here.", "known_errors": "Against 14 measured energies of small molecules on hydroxylated silica, r²SCAN+rVV10 failed our check. It missed them by 0.51 eV on average (95% of their mean), mostly binding too strongly, and changes between like cases by 0.30 eV (326%). The other methods' errors in the energies were 83% in rev-vdW-DF2, 78% in RPBE-D3, 101% in HSE06-D3 and 93% in ωB97M-V. All but one of those cases set a powder against the best site of a small patch of glass, which has deep hollows and strained Si. They leave out additions across a Si–O bond, by a rule made after the first results. On quartz, the one crystal, r²SCAN+rVV10's error was 5%. In 76 adsorptions of molecules on silicon and, less often, its oxide and nitride, mostly weak ones, the mean differences from our values corrected to CCSD(T) were 8% (0.05 eV) for r²SCAN+rVV10, 10% for rev-vdW-DF2, 12% for ωB97M-V, 15% for RPBE-D3 and 17% for HSE06-D3. In 70 random cases, two searches that were at least as thorough as this one differed by over 0.05 eV in five (by up to 1.2 eV, or about 50%), and in a sixth only one of them found a minimum with the molecule whole. So a lower structure is missed in a few per cent or more. In 25 cases, 1.3 to 2 times the area moved the energy by 0.02 eV on average (1%), and 0.19 at most. In 27 cases on nine crystalline faces, a slab half as thick again moved it by 0.01 eV on average (1%) and 0.08 at most, but on rutile TiO₂(110) the thickness moved it by up to 0.3 eV (12%).", "adsorption_energy_eV": {"r²SCAN+rVV10": -0.44, "rev-vdW-DF2": -0.39, "RPBE-D3": -0.35, "HSE06-D3": -0.44, "ωB97M-V": -0.39}, "agreement": "The 5 functionals agree on the sign. They span 0.09 eV, or 20% of r²SCAN+rVV10's value.", "in_r²SCAN+rVV10": {"geometry": {"about": "A bond here is a distance within 0.4 Å of the sum of two covalent radii, or 0.3 Å with H.", "binding": "No atom of it is within bonding distance of the surface. It accepts 1 hydrogen bond.", "hydrogen_bonds_ang": [{"surface O–H···S": 2.17}], "height_of_its_lowest_C_over_the_outermost_O_ang": 2.23, "largest_move_in_the_slab_but_for_H_ang": {"O": 0.27}, "shortest_distance_to_its_periodic_images_ang": 9.11}, "parts_of_the_energy_eV": {"straining_the_slab": 0.19, "straining_the_adsorbate": 0.0, "joining_the_two_in_those_shapes": -0.63}, "rVV10's_term_within_the_whole_eV": -0.21, "bader_charges_e": {"net_on_the_adsorbate's_atoms": 0.07, "at_its_closest_bonds_before_and_after": {"surface H (which had bonds to 1 O)": [0.64, 0.62], "adsorbate S (which had bonds to 1 C and 1 H)": [0.0, 0.01]}}, "dipole_of_the_free_adsorbate_debye": 1.72, "shift_of_the_vacuum_level_on_adsorption_eV": -0.47, "other_relaxed_structures": [{"binding": "No atom of it is within bonding distance of the surface. It donates 1 hydrogen bond and accepts 1 hydrogen bond.", "energy_from_the_same_zero_eV": -0.4}, {"binding": "No atom of it is within bonding distance of the surface, and it has no ordinary hydrogen bond.", "energy_from_the_same_zero_eV": -0.27}], "structure": {"about": "In Å, from the slab's nearest atom, with z along the outward normal.", "cell_ang": [[12.878, 0.0, 0.0], [-6.439, 11.153, 0.0], [0.0, 0.0, 30.0]], "adsorbate": ["C -1.56 2.16 1.35", "C -2.17 0.91 1.94", "S -1.14 -0.59 1.75", "H -2.23 3.01 1.49", "H -0.60 2.40 1.82", "H -1.39 2.05 0.28", "H -2.39 1.02 3.00", "H -3.10 0.65 1.43", "H -0.17 -0.23 2.61"], "nearest_atoms_of_the_slab": ["H 0.00 0.00 0.00", "H 0.83 2.02 -0.85", "O -2.08 1.80 -2.26", "O -2.78 -0.33 -1.03", "O 0.62 0.36 -0.68", "O -4.26 1.91 -0.79", "H -3.88 3.61 -0.90", "H -1.50 4.84 -0.78", "O 1.17 2.93 -1.03", "H -3.16 -1.23 -0.94", "Si -3.37 0.95 -1.78", "O -3.48 4.49 -1.05", "H -5.21 1.72 -0.79", "O -0.54 5.03 -0.75", "Si 0.39 4.14 -1.76", "O -0.54 3.74 -3.03", "Si -1.62 2.66 -3.55"]}}, "orbital_levels_from_the_vacuum_eV": {"about": "A thin slab's edges differ from a thick crystal's, and may be those of either face. An empty level within 1.2 eV of the vacuum is left out.", "r²SCAN+rVV10": {"clean_slab_over_the_whole_zone": {"highest_filled": -8.37, "lowest_empty": -1.91}, "free_adsorbate": {"highest_filled": -5.78}, "with_the_adsorbate_on_the_mesh": {"highest_filled": -6.38, "lowest_empty": -1.44, "shares_of_those_on_the_adsorbate": [0.86, 0.02]}}, "HSE06": {"clean_slab_over_the_whole_zone": {"highest_filled": -9.29, "lowest_empty": -1.64}, "free_adsorbate": {"highest_filled": -6.4}, "with_the_adsorbate_on_the_mesh": {"highest_filled": -6.96, "shares_of_those_on_the_adsorbate": [0.86]}}}, "runs_below": "They are those on the slab with its adsorbate, and any that ran out of memory. The references' had like inputs, and are left out with their warnings. The first steps were stopped after six on purpose, which the DFT code can call a failure.", "run_times": ["search for poses with the learned potential PET-MAD-S 1.6.0 and D3 (156 atoms): 1,091 s on 16 vCPUs (Intel Xeon).", "r²SCAN+rVV10 first steps from several poses in the DFT code, 3 runs (156 atoms): 224 to 403 s each on 8 vCPUs (AMD EPYC).", "r²SCAN+rVV10 relaxation, 4 runs (156 atoms): 27 to 150 s each on 8 vCPUs (AMD EPYC).", "r²SCAN+rVV10 single point, 4 runs (156 atoms): 135 to 301 s each on 8 vCPUs (AMD EPYC).", "rev-vdW-DF2 and RPBE single points (156 atoms): 67 s on 8 vCPUs (AMD EPYC).", "HSE06 single point (156 atoms): 12 s on one H200.", "ωB97M-V single point (156 atoms): 24 s on one H200."]}